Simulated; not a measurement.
{"material": "amorphous SiO₂/largely crystalline HfO₂ with an oxide layer of 50% Ce and 50% Mg", "family": "dipole layers between amorphous silica and largely crystalline hafnia", "design": {"dopant": "Ce", "codopant": "Mg", "share": 50}, "added_cations_1e14_per_cm2": {"Ce": 3.63, "Mg": 3.63}, "method": "Learned potentials made this structure. NEP89 quenched the two films, and PET-MAD relaxed them, and then, with every mass set to 25 u, melted the middle of the stack at 5000 K, held it at 3200 K for 4.5 ps, cooled it to 1400 K in 9 ps and then to 100 K, and relaxed it. r²SCAN at 500 eV (PAW, Γ point, dipole correction) then relaxed it for up to 12 steps, towards 0.12 eV/Å. Atoms tagged 0 stayed where the potentials put them, and those tagged 2 moved as one body. The undoped stacks' and crystalline oxides' values were calculated beforehand in the DFT code, with the same PAW files. A threshold shift is the vacuum step of a blank, which is the same stack with a layer of HfO₂, less this stack's.", "check_against_measurements": "This method missed its check: for six elements, differences between mean shifts were 0.32 V off, where 0.25 was allowed and predicting no change gives 0.44. That supports a large change's direction, and not its size. The other quantities are unchecked. No measured shift was compared for Ce.", "limits": "There is no silicon channel, gate metal or fixed charge, and the layer was put at the interface by hand. The potentials have no explicit long-range electrostatics. PET-MAD's energies favour large dipoles more than r²SCAN's do, so it probably exaggerates differences between layers. The slab's free faces can set its gap. The melt's height is fixed by an assumed volume for each oxide, which the added thickness mostly repeats.", "note": "This is one small glass. Its step scatters from glass to glass by 0.6 to 1.2 V, depending on the layer, so only the mean of many is a prediction. A state's shares are as the DFT code divides it among the atoms, and another division would give other shares.", "zero_of_the_shifts": "The blank only adds HfO₂ to HfO₂, which should shift nothing, yet its vacuum step lies 0.26 ± 0.05 V from that of the stack with no layer, for an unknown cause. So the zero of these shifts is unsure by about that much, and those from the blank were mostly more negative than the measured ones.", "threshold_shift_of_all_cells_V": {"mean": -0.422, "standard_error": 0.064, "cells": 125, "mean_from_the_stack_with_no_layer": -0.147}, "r2SCAN": {"vacuum_step_hafnia_less_silica_eV": -1.2, "slab_gap_eV": 1.511, "highest_filled_state_shares": {"Si": 0.0, "O": 0.96, "Hf": 0.04, "Mg": 0.0, "Ce": 0.0}, "lowest_empty_state_shares": {"Si": 0.0, "O": 0.04, "Hf": 0.0, "Mg": 0.0, "Ce": 0.96}, "threshold_shift_V": -0.309, "largest_force_left_eV_per_angstrom": 0.114, "dopants": {"Ce": {"effective_coordination_number": 4.7, "oxygen_bond_angstrom": 2.207, "share_of_its_oxygens_on_Si": 0.3, "share_of_its_oxygens_on_Hf": 0.6}, "Mg": {"effective_coordination_number": 4.38, "oxygen_bond_angstrom": 2.042, "share_of_its_oxygens_on_Si": 0.47, "share_of_its_oxygens_on_Hf": 0.53}}, "Si_O_Si_bridges": 41, "oxygens_on_one_Si": 15, "O_O_bonds": 0}, "structure_from_the_learned_potentials": {"cell_angstrom": [10.5, 10.5, 29.0], "elements": "Si O O O O O O Si O Si O O Si O Si Si O O O O O O O Si O Si Si Si O Si O O Si O Si O O O Si Si O O O O O O Si Si O O O O O O Si Si O O O O O Si Si O O O O Si O Si O Si O Hf Hf O Hf Hf Hf O O Hf Hf O O Hf Hf O Hf O O O O O O O Hf O Hf Hf O O O Hf O O O O O O Hf O O Hf O O O Hf O O O Hf O O O Hf O Hf O O O O O O O Hf Hf O Hf Hf O O O O O Mg O Ce O Ce O O O Ce Ce O O O Mg Mg Mg O O O", "tags": "00010101010100010110011010101001110000010110100111100011001011001011111012222121222122121121212221111221221122111111122222211221112121211221211111111111111111111111", "positions_angstrom": [[4.192, 7.309, 6.378], [10.113, 2.678, 7.054], [5.676, 0.878, 5.256], [4.444, 4.966, 12.517], [7.445, 2.252, 6.761], [6.318, 10.06, 14.418], [2.158, 2.069, 6.532], [7.948, 2.043, 12.235], [2.629, 6.923, 6.15], [1.432, 1.421, 15.033], [1.363, 6.406, 8.478], [4.827, 6.08, 10.136], [7.486, 5.762, 8.712], [6.693, 7.176, 8.599], [5.198, 10.013, 6.075], [9.11, 0.286, 9.856], [8.448, 8.192, 6.511], [7.756, 5.158, 10.185], [10.407, 4.762, 10.163], [10.499, 6.681, 6.111], [5.989, 3.708, 5.388], [2.238, 1.953, 11.145], [0.33, 7.133, 10.848], [3.377, 1.341, 7.328], [3.529, 7.461, 12.017], [1.363, 6.176, 6.85], [9.654, 0.438, 16.788], [5.959, 2.256, 6.138], [6.638, 2.809, 12.863], [1.162, 3.162, 7.214], [6.44, 9.789, 7.096], [8.909, 3.082, 11.468], [1.031, 5.921, 9.995], [9.782, 9.585, 11.009], [8.837, 1.728, 7.358], [5.156, 6.067, 6.018], [8.263, 9.516, 8.914], [6.666, 4.734, 7.758], [5.213, 7.354, 9.216], [3.799, 5.95, 11.421], [4.788, 8.552, 5.472], [3.975, 1.877, 13.197], [4.804, 8.686, 10.161], [4.737, 2.256, 7.238], [7.924, 0.749, 11.124], [1.644, 3.34, 8.769], [6.424, 5.077, 6.164], [5.928, 5.435, 16.611], [0.392, 0.311, 15.705], [1.606, 0.89, 13.487], [2.892, 1.238, 15.721], [8.926, 6.031, 8.029], [8.643, 1.626, 8.966], [3.774, 10.405, 6.744], [2.817, 1.12, 12.395], [9.057, 4.624, 11.036], [4.245, 7.67, 7.975], [7.83, 5.786, 5.663], [9.977, 5.438, 15.117], [1.404, 4.589, 6.527], [2.013, 9.07, 10.547], [0.619, 8.678, 11.328], [8.938, 6.659, 6.518], [8.978, 0.225, 6.746], [0.874, 8.5, 12.93], [2.813, 1.052, 8.825], [2.368, 5.457, 10.804], [1.628, 1.827, 9.631], [0.283, 0.927, 9.708], [3.523, 8.86, 11.169], [9.102, 5.471, 12.405], [8.029, 9.513, 7.304], [1.752, 6.306, 14.385], [9.574, 1.523, 23.318], [4.326, 9.357, 22.217], [0.827, 7.918, 23.741], [6.075, 1.522, 23.318], [9.04, 6.295, 16.647], [9.574, 6.773, 23.317], [4.237, 10.044, 20.013], [2.576, 8.24, 21.924], [7.824, 9.36, 22.22], [2.575, 6.77, 23.314], [9.746, 1.836, 17.639], [0.822, 5.477, 23.683], [0.825, 4.106, 22.215], [9.678, 5.512, 19.628], [7.82, 5.479, 23.69], [2.316, 0.255, 19.616], [8.188, 0.206, 16.207], [7.826, 2.672, 23.744], [5.284, 1.896, 18.407], [6.075, 2.992, 21.928], [2.539, 1.815, 18.314], [7.826, 7.921, 23.744], [4.324, 7.918, 23.743], [7.824, 4.109, 22.218], [4.084, 7.256, 19.29], [6.065, 0.179, 19.405], [3.889, 2.653, 16.93], [7.79, 9.702, 20.054], [2.575, 2.99, 21.923], [4.323, 2.669, 23.742], [0.784, 2.962, 18.423], [7.82, 0.23, 23.692], [9.563, 0.27, 21.733], [7.548, 1.731, 19.495], [9.224, 7.128, 18.545], [0.827, 2.668, 23.742], [2.57, 0.266, 21.732], [4.056, 8.294, 17.56], [0.593, 1.528, 19.869], [2.258, 7.033, 17.235], [6.272, 3.592, 19.121], [5.18, 6.849, 16.715], [7.328, 5.16, 17.422], [7.596, 7.26, 15.651], [0.826, 9.356, 22.216], [9.574, 8.244, 21.929], [6.07, 0.269, 21.732], [0.822, 0.227, 23.685], [4.325, 4.107, 22.215], [2.572, 5.515, 21.731], [10.166, 4.716, 17.751], [0.775, 4.173, 20.046], [6.075, 6.77, 23.317], [6.069, 5.518, 21.731], [1.468, 4.8, 15.692], [5.061, 4.315, 17.484], [0.959, 6.714, 19.677], [4.325, 0.227, 23.688], [10.461, 7.88, 16.375], [6.076, 8.243, 21.929], [0.774, 9.456, 20.106], [9.563, 5.519, 21.732], [4.899, 3.536, 13.894], [9.257, 0.605, 19.683], [9.575, 2.994, 21.929], [2.575, 1.52, 23.315], [0.648, 8.187, 18.353], [4.325, 5.476, 23.687], [6.452, 7.726, 12.538], [2.325, 9.455, 18.048], [7.954, 4.379, 20.027], [5.387, 2.116, 15.488], [10.474, 6.588, 13.307], [5.756, 9.525, 17.725], [1.731, 8.357, 15.087], [3.374, 3.967, 15.21], [2.9, 5.65, 19.342], [8.475, 1.191, 13.516], [3.645, 9.046, 15.549], [4.58, 4.144, 20.059], [7.332, 6.278, 13.576], [7.732, 9.496, 12.76], [9.839, 9.911, 18.05], [0.854, 2.901, 15.296], [8.857, 7.922, 13.445], [7.153, 1.331, 14.968], [4.464, 0.299, 14.757], [6.931, 9.098, 16.15], [6.057, 4.928, 15.042], [2.282, 4.131, 17.514], [3.614, 10.185, 12.131]]}, "structure_after_r2SCAN": {"cell_angstrom": [10.5, 10.5, 29.0], "elements": "Si O O O O O O Si O Si O O Si O Si Si O O O O O O O Si O Si Si Si O Si O O Si O Si O O O Si Si O O O O O O Si Si O O O O O O Si Si O O O O O Si Si O O O O Si O Si O Si O Hf Hf O Hf Hf Hf O O Hf Hf O O Hf Hf O Hf O O O O O O O Hf O Hf Hf O O O Hf O O O O O O Hf O O Hf O O O Hf O O O Hf O O O Hf O Hf O O O O O O O Hf Hf O Hf Hf O O O O O Mg O Ce O Ce O O O Ce Ce O O O Mg Mg Mg O O O", "tags": "00010101010100010110011010101001110000010110100111100011001011001011111012222121222122121121212221111221221122111111122222211221112121211221211111111111111111111111", "positions_angstrom": [[4.192, 7.309, 6.378], [10.113, 2.678, 7.054], [5.676, 0.878, 5.256], [4.58, 5.018, 12.46], [7.445, 2.252, 6.761], [6.51, 9.971, 14.24], [2.158, 2.069, 6.532], [8.031, 2.041, 12.085], [2.629, 6.923, 6.15], [1.658, 1.345, 15.008], [1.363, 6.406, 8.478], [4.841, 6.067, 10.103], [7.486, 5.762, 8.712], [6.693, 7.176, 8.599], [5.198, 10.013, 6.075], [9.149, 0.262, 9.798], [8.448, 8.192, 6.511], [7.78, 5.154, 10.192], [10.439, 4.761, 10.067], [10.499, 6.681, 6.111], [5.989, 3.708, 5.388], [2.221, 2.0, 11.086], [0.427, 7.063, 10.932], [3.377, 1.341, 7.328], [3.564, 7.464, 11.975], [1.363, 6.176, 6.85], [9.849, 0.205, 16.537], [5.959, 2.256, 6.138], [6.714, 2.88, 12.498], [1.162, 3.162, 7.214], [6.44, 9.789, 7.096], [9.06, 2.97, 11.272], [1.086, 5.888, 9.982], [9.869, 9.531, 10.902], [8.837, 1.728, 7.358], [5.156, 6.067, 6.018], [8.263, 9.516, 8.914], [6.666, 4.734, 7.758], [5.213, 7.354, 9.216], [3.831, 5.948, 11.395], [4.788, 8.552, 5.472], [4.124, 1.859, 12.953], [4.826, 8.702, 10.13], [4.737, 2.256, 7.238], [8.029, 0.666, 11.097], [1.644, 3.34, 8.769], [6.424, 5.077, 6.164], [6.251, 5.249, 16.334], [0.652, 0.144, 15.546], [1.638, 1.124, 13.4], [3.179, 1.015, 15.452], [8.926, 6.031, 8.029], [8.643, 1.626, 8.966], [3.774, 10.405, 6.744], [2.844, 1.173, 12.304], [9.116, 4.534, 10.943], [4.245, 7.67, 7.975], [7.83, 5.786, 5.663], [10.398, 5.279, 14.879], [1.404, 4.589, 6.527], [2.061, 9.0, 10.412], [0.7, 8.656, 11.262], [8.938, 6.659, 6.518], [8.978, 0.225, 6.746], [0.992, 8.65, 12.855], [2.813, 1.052, 8.825], [2.413, 5.405, 10.796], [1.618, 1.831, 9.592], [0.294, 0.903, 9.641], [3.539, 8.855, 11.11], [9.175, 5.27, 12.368], [8.029, 9.513, 7.304], [2.03, 6.291, 14.11], [9.768, 1.314, 22.975], [4.52, 9.148, 21.874], [1.021, 7.708, 23.399], [6.269, 1.312, 22.976], [9.3, 6.156, 16.268], [9.768, 6.564, 22.974], [4.421, 9.791, 19.651], [2.77, 8.031, 21.582], [8.018, 9.15, 21.878], [2.769, 6.56, 22.971], [9.807, 1.618, 17.362], [1.016, 5.268, 23.341], [1.019, 3.897, 21.873], [9.876, 5.296, 19.275], [8.014, 5.27, 23.348], [2.512, 0.024, 19.257], [8.458, -0.132, 15.844], [8.02, 2.462, 23.401], [5.466, 1.658, 18.134], [6.269, 2.783, 21.586], [2.734, 1.547, 17.948], [8.02, 7.712, 23.402], [4.518, 7.709, 23.4], [8.017, 3.9, 21.876], [4.267, 7.047, 18.989], [6.266, -0.037, 19.136], [4.109, 2.496, 16.693], [7.997, 9.512, 19.72], [2.769, 2.78, 21.581], [4.517, 2.459, 23.4], [0.998, 2.754, 17.986], [8.014, 0.021, 23.35], [9.757, 0.061, 21.39], [7.706, 1.546, 19.246], [9.422, 6.933, 18.19], [1.021, 2.459, 23.399], [2.764, 0.056, 21.389], [4.355, 8.108, 17.309], [0.799, 1.316, 19.467], [2.438, 6.614, 16.826], [6.432, 3.327, 18.936], [5.473, 6.649, 16.488], [7.714, 5.038, 17.0], [7.831, 7.106, 15.24], [1.019, 9.147, 21.873], [9.768, 8.035, 21.586], [6.264, 0.06, 21.39], [1.016, 0.018, 23.343], [4.519, 3.898, 21.873], [2.765, 5.306, 21.388], [10.501, 4.604, 17.412], [0.952, 3.948, 19.694], [6.269, 6.561, 22.975], [6.263, 5.309, 21.388], [1.851, 4.916, 15.639], [5.457, 4.087, 17.218], [1.117, 6.528, 19.391], [4.519, 0.018, 23.346], [10.702, 7.786, 16.065], [6.27, 8.034, 21.586], [0.989, 9.251, 19.774], [9.756, 5.31, 21.389], [5.083, 3.458, 13.678], [9.44, 0.462, 19.386], [9.768, 2.785, 21.586], [2.769, 1.311, 22.973], [0.782, 8.001, 18.09], [4.518, 5.267, 23.344], [6.642, 7.91, 12.296], [2.516, 9.142, 17.684], [8.143, 4.177, 19.684], [5.594, 2.02, 15.218], [10.644, 6.402, 13.152], [6.004, 9.305, 17.45], [2.006, 8.282, 14.852], [3.576, 3.885, 15.031], [3.05, 5.437, 19.097], [8.554, 1.316, 13.437], [3.982, 8.831, 15.302], [4.696, 3.898, 19.752], [7.317, 6.265, 13.169], [8.115, 9.499, 12.757], [10.014, 9.702, 17.804], [1.185, 2.732, 15.679], [9.063, 7.724, 13.117], [7.333, 1.194, 14.94], [4.674, 0.148, 14.431], [7.097, 8.851, 15.861], [6.312, 4.805, 14.747], [2.666, 3.953, 17.42], [3.529, 10.154, 12.119]]}, "run_times": ["melt and quench of 2 cells with the learned potential PET-MAD, 64 runs (164 atoms): 2,116 to 5,305 s each on 4 vCPUs (AMD EPYC, Intel Xeon).", "r²SCAN relaxation, 128 runs (164 atoms): 418 to 20,547 s each on 16 vCPUs (AMD EPYC, Intel Xeon).", "HSE06 single point, 4 runs (164 atoms): 503 to 865 s each on 16 vCPUs (AMD EPYC, Intel Xeon)."]}